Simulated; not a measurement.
{"formula": "CrSnIrO6", "space_group": "P4_2nm", "property": "relaxed structure and formation energy", "method": {"name": "r²SCAN+U (U = 1 eV on Cr)", "program": "The DFT code, and the DFT code for spin–orbit coupling, in r²SCAN's locally collinear form", "known_error": "On oxides and halides with a U in our tests, it missed measured formation enthalpies by 0.03 eV per atom and volumes by 1% on average. Its competing phases and elements may have used any of our builds. Put on one zero, their energies agreed within 0.13 meV per atom in nine of ten, but about one magnetic run in fifty ended in another state."}, "notes": ["A learned potential took the relaxation's first steps, and DFT finished it. No distortion of lower symmetry was looked for, except any that an order of spins or orbitals brings, so the crystal may be unstable against one.", "The values with spin–orbit coupling rest on a further run, with no atom moved and the spins started along c. All the others leave it out.", "The hull is built from a list of measured and predicted phases of these elements, in the same method. Most of those were relaxed by a learned potential and then loosely by DFT, which in a few left the potential's cell as it was.", "The energies of the metals with a U, and of O₂, F₂ and Cl₂, each have a shift that is fitted to measured formation enthalpies.", "A label such as O1 counts that element's sites, in the structure's order.", "Our list of phases has no other structure of this formula, so none was compared.", "Its two gaps alone don't show whether spin–orbit coupling has inverted the bands.", "The magnetic orders were compared without spin–orbit coupling, which is strong on Ir, and can change which is lowest.", "r²SCAN+U can choose the wrong magnetic order, or give one to a crystal that really has none."], "caution": "Some of these results are doubtful; see the notes after them.", "values": {"formation_energy_eV_per_atom": -1.674, "energy_above_hull_meV_per_atom": 43, "band_gap_eV": 0.25, "gap_is_direct": true, "least_direct_gap_eV": 0.25, "density_g_per_cm3": 7.76, "volume_Å3_per_atom": 10.9, "magnetic_order": "ferrimagnetic", "kind_of_order_is_decided_in_this_method": true, "net_moment_μB_per_formula_unit": 1.0, "formation_energy_with_spin_orbit_eV_per_atom": -1.683, "band_gap_with_spin_orbit_eV": 0.4, "dimensions_of_bonding": 3, "is_polar": true, "nearest_neighbours_Å": {"Ir–O": 1.94, "Cr–O": 1.97, "Sn–O": 2.04}, "neighbours": {"Cr": "6 O (4 at 1.97 and 2 at 1.98 Å) [CrO₆ octahedron, angles 75 to 102°]", "Sn": "6 O (2 at 2.04 and 4 at 2.06 Å) [SnO₆ octahedron, angles 76 to 103°]", "Ir": "6 O (2 at 1.94, 2 at 1.97 and 2 at 1.98 Å) [IrO₆ octahedron, angles 74 to 103°]", "O1": "1 Cr at 1.97 Å, 1 Ir at 1.98 Å and 1 Sn at 2.04 Å", "O2": "1 Cr at 1.97 Å, 1 Ir at 1.97 Å and 1 Sn at 2.06 Å", "O3": "1 Ir at 1.94 Å, 1 Cr at 1.98 Å and 1 Sn at 2.06 Å"}, "shortest_distances_of_other_pairs_Å": {"Cr–Sn": 3.1, "Sn–Ir": 3.12, "Cr–Ir": 3.14}, "lowest_mixture_of_other_formulas": [{"formula": "CrIrO4", "space_group": "Cmmm", "share_of_atoms": 0.667, "formation_energy_eV_per_atom": -1.591, "structure_is_from": "the Materials Project"}, {"formula": "SnO2", "space_group": "P4_2/mnm", "share_of_atoms": 0.333, "formation_energy_eV_per_atom": -1.968, "structure_is_from": "the Materials Project"}], "energy_above_that_mixture_meV_per_atom": 43}, "structure": {"cell": {"a": 4.579, "c": 9.359}, "sites": [["Cr", "2a", 0, 0, 0], ["Sn", "2a", 0, 0, 0.3311], ["Ir", "2a", 0, 0, 0.6648], ["O", "4c", 0.1847, 0.1847, 0.8332], ["O", "4c", 0.1966, 0.1966, 0.5036], ["O", "4c", 0.1998, 0.1998, 0.1601]], "relaxed_in": "r²SCAN+U (U = 1 eV on Cr)", "before_relaxation": {"source": "a calculated one from the Alexandria database", "space_group": "P4_2nm", "cell": {"a": 4.65, "c": 9.506}, "sites": [["Cr", "2a", 0, 0, 0], ["Sn", "2a", 0, 0, 0.3314], ["Ir", "2a", 0, 0, 0.6651], ["O", "4c", 0.1846, 0.1846, 0.8321], ["O", "4c", 0.1949, 0.1949, 0.5047], ["O", "4c", 0.2009, 0.2009, 0.161]]}}, "notes_on_the_results": {"notes": ["Through its 6 O, Cr shares edges with 1 Sn and 1 Ir, and corners with 4 Sn and 4 Ir. Through its 6 O, Sn shares edges with 1 Cr and 1 Ir, and corners with 4 Cr and 4 Ir. Through its 6 O, Ir shares edges with 1 Cr and 1 Sn, and corners with 4 Cr and 4 Sn.", "The formation energy is relative to Cr's fitted energy, grey Sn, fcc Ir and O₂'s fitted energy.", "Occupations of the d shells' natural orbitals, out of 1 for each spin, with U = 1 eV on Cr: Cr, majority 0.98, 0.94, 0.90, 0.33, 0.31 and minority 0.25, 0.24, 0.11, 0.10, 0.06.", "The electrons with a U may settle in several states, and this is the lowest that a search found in this cell.", "The band gap is direct, at M. Both edges of the gap belong to the majority spin. The valence bands are as high at A, to within 0.01 eV.", "The crystal has moments on Ir, which has no U, and in our tests on such compounds so narrow a gap in r²SCAN+U was typically a seventh of HSE06's.", "That build's U acts on slightly different orbitals, and its runs started from the ground state's moments, but not from its filling of the orbitals. The two runs' gaps are 0.40 eV with the coupling and 0.28 eV without it. The gap with the coupling is given as it stands, so its difference from the ground state's own gap includes the change of PAW data.", "With spin–orbit coupling, Ir's spin density can point many ways within each atom, and r²SCAN has no unique form for that. The run with it takes the locally collinear form, which follows the spin's direction at each point. The gap and Ir's spin can depend strongly on that choice, and on the code. The projected form, which is the DFT code's default and takes only the spin along one axis, tends to give narrower gaps, and the multicollinear form wider ones. None is known to be the most accurate. We haven't tested this form's energies or densities of states against another code."]}, "run_times": {"relaxation_and_ground_state": ["The learned potential PET-OMat, first guess at the structure, which DFT may not use (18 atoms): 9 s on 4 vCPUs (AMD EPYC).", "r²SCAN+U single point, 12 runs (18 atoms): from 15 s (100 k-points, light settings) to 54 s (150 k-points, spin-polarised, light settings) on 4 vCPUs (AMD EPYC), summing to 5.8 min.", "r²SCAN+U single point, 9 runs (spin-polarised): from 17 s (36 atoms, 75 k-points, light settings) to 2.0 min (36 atoms, 256 k-points) on 16 vCPUs (AMD EPYC), summing to 5.6 min.", "r²SCAN+U search for the lowest filling of the orbitals, 2 runs (18 atoms, 16 k-points, spin-polarised, light settings): 16 to 38 s each on 4 vCPUs (AMD EPYC).", "r²SCAN+U relaxation, 3 runs (spin-polarised): from 33 s (18 atoms, 192 k-points, 7 steps) to 71 s (36 atoms, 98 k-points, 5 steps) on 16 vCPUs (AMD EPYC), summing to 2.4 min.", "r²SCAN+U single point with band energies, 3 runs (18 atoms, 512 k-points, spin-polarised): from 27 s (bands at 3 k-points) to 33 s (bands at 6 k-points) on 16 vCPUs (AMD EPYC), summing to 93 s.", "r²SCAN+U single point with band energies (18 atoms, 64 k-points, bands at 17 k-points, spin-polarised): 68 s on 4 vCPUs (Intel Xeon).", "r²SCAN+U+SOC single point with band energies (18 atoms, 64 k-points, bands at 17 k-points, with a search for the band edges over many further k-points): 5.6 min on 4 vCPUs (Intel Xeon).", "Together these used 3.4 vCPU-hours."]}}